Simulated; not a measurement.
{"formula": "Bi5CuS8", "space_group": "C2", "property": "electronic permittivity and Born charges", "method": {"name": "HSE06 perturbation theory, with the ions held, on the structure from r²SCAN", "program": "dft", "known_error": "In our tests of HSE06 on 19 crystals without moments, the electronic permittivity was typically 2% from the measured one, and at worst 35% too low."}, "notes": ["The structure's stability wasn't tested in HSE06.", "The remaining notes are on the crystal's structure and ground state.", "r²SCAN puts Cu's and Ag's filled d levels too high, so such a compound's gap is typically 0.6 to 1.1 eV too narrow, and can close.", "With spin–orbit coupling a gap in r²SCAN is usually too narrow, so it needn't be nearer the real one than the gap without."], "caution": "Some of these results are doubtful; see the notes after them.", "values": {"electronic_permittivity": null, "refractive_index": null, "principal_refractive_indices": null, "birefringence": null, "reflectance_below_the_gap": null, "electronic_polarisability_Å3_per_formula_unit": null, "electronic_permittivity_tensor": null, "born_charges_e": null}, "structure": {"cell": {"a": 13.155, "b": 4.054, "c": 14.283, "beta": 114.47}, "sites": [["Bi", "2a", 0, 0, 0], ["Bi", "4c", 0.1561, 0.5033, 0.8447], ["Bi", "4c", 0.2154, 0.5461, 0.3655], ["Cu", "2b", 0, 0.7221, 0.5], ["S", "4c", 0.0061, 0.9959, 0.8052], ["S", "4c", 0.1259, 1.0018, 0.4523], ["S", "4c", 0.1424, 0.5185, 0.6531], ["S", "4c", 0.1631, 0.4933, 0.0681]], "relaxed_in": "r²SCAN", "starting_structure": "a calculated one from the Materials Project"}, "ground_state": {"method": "r²SCAN", "program": "dft", "energy_above_hull_meV_per_atom": 11, "magnetic_order": "none"}, "notes_on_the_results": {"notes": ["The numbers that follow are only as calculated, and are too unsure to count as results. The response to a field didn't converge with the k-points of our usual mesh, and no finer one was run.", "Electronic permittivity ε∞, with the ions held: 13.27 along b, and from 10.07 to 11.34 in the plane of a and c, with a mean of 11.56. Well below the gap and above the vibrations, the mean gives a refractive index of 3.400, and the birefringence is 0.470.", "Born charges in e, as means over directions, with their range over an element's sites: Bi +4.51 to +6.12, Cu +1.09, S −4.46 to −2.52.", "Where the gap without exact exchange is narrow or closed, as it is here, HSE06's electronic permittivity can be far off.", "Spin–orbit coupling closes the gap in r²SCAN, so these values, which leave it out, may be far off.", "The remaining notes are on the crystal's structure and ground state.", "Spin–orbit coupling takes the ground state's density of states at the Fermi level from 0.00 to 0.02 per eV per atom."]}, "run_times": {"this_property": ["HSE06 single point (14 atoms, 36 k-points): 51 s on 16 vCPUs (Intel Xeon).", "HSE06 DFPT permittivity and Born charges with their ground state (14 atoms, 36 k-points): 22 min on 32 vCPUs (Intel Xeon).", "Together these used 12 vCPU-hours."]}}